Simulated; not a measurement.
{"formula": "BaPd(PO4)2", "space_group": "R-3", "property": "phonon spectrum", "method": {"name": "harmonic phonons by finite displacements in r²SCAN", "program": "The DFT code for the forces and phonopy 4.13 for the interpolation, with our own scripts for the force constants and sums", "known_error": "In our tests of r²SCAN on insulators without moments, the highest optical frequency at Γ, without any longitudinal shift, was typically 1.3% from the measured one (91 crystals) and the entropy at 298 K 1.2% (62), with nine in ten within about 6 and 4%, but one soft polar mode was 30% too low."}, "notes": ["The force constants are from frozen waves at 4 distinct wavevectors, on a superlattice that is at least 9 Å across.", "The LO–TO splitting is from Born charges and ε∞ found by perturbation theory with r²SCAN.", "The optical frequencies at Γ are without the shift of the longitudinal modes.", "On a superlattice under 10 Å across the displacements may be off by 5% or more, since it has few of the long waves on which they rest.", "The sums over the modes are given whether or not the crystal survives to each temperature, and leave out anharmonicity and thermal expansion.", "An instability between the calculated wavevectors could be missed, as could a weak one to a uniform strain.", "The Debye temperature is that of a Debye spectrum with the same mean frequency, and can lie far from the usual one, which rests on the sound waves.", "The dispersion's lines are in the reciprocal axes of the conventional cell, and run from Γ up to the wave that doubles the primitive cell. A point with * is interpolated, which is least sure for the lowest branches, and can make a real mode imaginary. At ζ = 0 the longitudinal modes have their shift for that direction. On a superlattice under 10 Å across, a low mode with * can be off by half or more, as one was in our test of HfVGe.", "Wavevectors q are in the reciprocal axes of the conventional cell.", "The remaining notes are on the crystal's structure and ground state.", "In our tests on compounds of Rh, Ir, Pd, Pt or Au with oxygen or a halogen, the gap in r²SCAN was typically 30 to 50% narrower than HSE06's, which may itself be too wide."], "structure": {"cell": {"a": 4.775, "c": 23.017}, "sites": [["Ba", "3a", 0, 0, 0], ["Pd", "3b", 0, 0, 0.5], ["P", "6c", 0, 0, 0.2383], ["O", "6c", 0, 0, 0.3044], ["O", "18f", 0.0143, 0.3653, 0.8853]], "relaxed_in": "r²SCAN", "starting_structure": "a calculated one from the Alexandria database"}, "values": {"has_imaginary_modes": false, "highest_frequency_cm-1": 1122, "optical_frequencies_at_gamma_cm-1": [89, 91, 91, 159, 159, 165, 165, 228, 258, 258, 275, 310, 310, 379, 415, 425, 425, 436, 436, 506, 535, 595, 595, 625, 625, 940, 940, 945, 950, 1020, 1020, 1054, 1119], "highest_longitudinal_frequency_at_gamma_cm-1": 1122, "frequencies_at_zone_boundary_cm-1": {"q = (0, 1/2, 1)": [47, 77, 100, 109, 131, 140, 153, 188, 200, 203, 235, 239, 261, 264, 285, 306, 360, 394, 395, 424, 426, 449, 498, 528, 593, 623, 644, 652, 942, 949, 952, 953, 1024, 1062, 1076, 1089], "q = (1/2, 0, 1/2)": [59, 80, 107, 123, 134, 140, 161, 185, 185, 188, 234, 243, 252, 265, 288, 312, 361, 398, 402, 416, 426, 448, 497, 529, 593, 615, 645, 660, 942, 949, 952, 953, 1024, 1070, 1074, 1081], "q = (0, 0, 3/2)": [63, 63, 69, 70, 70, 101, 149, 149, 188, 188, 231, 235, 235, 278, 326, 326, 380, 415, 415, 416, 442, 442, 506, 545, 594, 594, 626, 626, 940, 940, 949, 957, 1020, 1020, 1120, 1121]}, "dispersion_cm-1": {"(ζ, 0, 0)": {"ζ = 0": [0, 0, 0, 89, 91, 97, 159, 159, 165, 174, 228, 258, 258, 275, 310, 340, 379, 415, 425, 425, 436, 446, 506, 535, 595, 595, 625, 642, 940, 945, 950, 1020, 1020, 1054, 1069, 1119], "ζ = 3/4*": [51, 65, 76, 105, 115, 134, 150, 166, 183, 197, 214, 241, 256, 283, 302, 311, 378, 388, 416, 422, 429, 446, 508, 521, 594, 611, 638, 649, 929, 941, 949, 1001, 1021, 1034, 1096, 1103], "ζ = 3/2": [47, 77, 100, 109, 131, 140, 153, 188, 200, 203, 235, 239, 261, 264, 285, 306, 360, 394, 395, 424, 426, 449, 498, 528, 593, 623, 644, 652, 942, 949, 952, 953, 1024, 1062, 1076, 1089]}, "(ζ, ζ, 0)": {"ζ = 0": [0, 0, 0, 89, 91, 97, 159, 159, 165, 174, 228, 258, 258, 275, 310, 340, 379, 415, 425, 425, 436, 446, 506, 535, 595, 595, 625, 642, 940, 945, 950, 1020, 1020, 1054, 1069, 1119], "ζ = 1/3*": [57, 91, 97, 123, 136, 140, 169, 183, 200, 210, 221, 228, 255, 267, 270, 311, 388, 388, 404, 411, 424, 431, 512, 513, 599, 638, 642, 645, 938, 939, 948, 1002, 1003, 1063, 1073, 1074], "ζ = 1/2": [47, 77, 100, 109, 131, 140, 153, 188, 200, 203, 235, 239, 261, 264, 285, 306, 360, 394, 395, 424, 426, 449, 498, 528, 593, 623, 644, 652, 942, 949, 952, 953, 1024, 1062, 1076, 1089]}, "(0, 0, ζ)": {"ζ = 0": [0, 0, 0, 91, 91, 131, 159, 159, 165, 165, 228, 258, 258, 277, 310, 310, 379, 417, 425, 425, 436, 436, 506, 545, 595, 595, 625, 625, 940, 940, 950, 956, 1020, 1020, 1119, 1122], "ζ = 3/4*": [36, 36, 42, 85, 85, 120, 152, 152, 178, 178, 230, 247, 247, 277, 319, 319, 380, 417, 420, 420, 440, 440, 506, 545, 594, 594, 626, 626, 940, 940, 949, 956, 1020, 1020, 1119, 1121], "ζ = 3/2": [63, 63, 69, 70, 70, 101, 149, 149, 188, 188, 231, 235, 235, 278, 326, 326, 380, 415, 415, 416, 442, 442, 506, 545, 594, 594, 626, 626, 940, 940, 949, 957, 1020, 1020, 1120, 1121]}}, "density_of_states": {"bin_width_cm-1": 100, "percent_of_modes": [9, 17, 15, 9, 12, 7, 9, 0, 0, 10, 11, 1]}, "mean_frequency_cm-1": 471, "mean_frequency_by_element_cm-1": {"Ba": 86, "Pd": 269, "P": 620, "O": 507}, "debye_temperature_of_the_mean_frequency_K": 903, "widest_gap_cm-1": 266, "branch_groups": [{"branches": 16, "range_cm-1": [0, 340], "kinetic_energy_percent": {"O": 56, "Ba": 19, "Pd": 14, "P": 11}}, {"branches": 6, "range_cm-1": [360, 452], "kinetic_energy_percent": {"O": 80, "P": 12}}, {"branches": 2, "range_cm-1": [497, 545], "kinetic_energy_percent": {"O": 84, "P": 13}}, {"branches": 4, "range_cm-1": [590, 661], "kinetic_energy_percent": {"O": 71, "P": 24}}, {"branches": 8, "range_cm-1": [927, 1122], "kinetic_energy_percent": {"O": 71, "P": 28}}], "zero_point_energy_meV_per_atom": 87.6, "vibrational_free_energy_meV_per_atom": {"50 K": 87, "100 K": 86, "200 K": 77, "298 K": 62, "600 K": -15, "1000 K": -170}, "vibrational_entropy_J_per_K_mol_atoms": {"50 K": 1.4, "100 K": 4.7, "200 K": 11.6, "298 K": 17.5, "600 K": 31.0, "1000 K": 42.7}, "isochoric_heat_capacity_J_per_K_mol_atoms": {"50 K": 2.9, "100 K": 7.0, "200 K": 12.9, "298 K": 16.6, "600 K": 21.7, "1000 K": 23.6}, "isochoric_specific_heat_at_298_K_J_per_g_K": 0.459, "mean_on_site_force_constant_N_per_m": {"Ba": 71, "Pd": 612, "P": 926, "O": 335}, "rms_displacement_along_one_axis_at_298_K_Å": {"Ba": 0.099, "Pd": 0.06, "P": 0.067, "O": 0.091}, "rms_displacement_along_one_axis_at_0_K_Å": {"Ba": 0.04, "Pd": 0.03, "P": 0.039, "O": 0.058}, "rms_displacement_by_axis_at_298_K_Å": {"Ba": {"c": 0.12, "perpendicular to c": 0.087}, "Pd": {"c": 0.07, "perpendicular to c": 0.054}, "P": {"c": 0.074, "perpendicular to c": 0.063}, "O": {"c": 0.103, "perpendicular to c": 0.085}}}, "ground_state": {"method": "r²SCAN", "program": "dft", "energy_above_hull_meV_per_atom": 2, "magnetic_order": "none"}, "notes_on_the_results": {"notes": ["The zone's boundary is listed only where a wave doubles the cell. The softest mode there has 79% of its kinetic energy on Ba and 11% on O, and moves the atoms mostly along c. Ba moves furthest."]}, "run_times": {"this_property": ["r²SCAN single point (12 atoms, 200 k-points): 10 s on 4 vCPUs (AMD EPYC).", "r²SCAN single point, 59 runs: from 5 s (12 atoms, 200 k-points) to 29 s (24 atoms, 100 k-points) on 16 vCPUs, summing to 14 min.", "r²SCAN DFPT permittivity and Born charges with their ground state (12 atoms, 108 k-points, further k-points of its own for the field's response): 21 s on 16 vCPUs (AMD EPYC).", "phonopy, phonon spectrum and thermal properties from given force constants (12 atoms): 16 s on 4 vCPUs (Intel Xeon).", "phonopy, phonon density of states from given force constants (12 atoms): 8 s on 4 vCPUs (Intel Xeon).", "phonopy, phonon dispersion from given force constants (12 atoms): 1 s on 4 vCPUs (Intel Xeon).", "Together these used 3.8 vCPU-hours."]}}